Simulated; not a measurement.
{"formula": "Mo0.75V2.25Ge", "space_group": "Pm-3n", "property": "random alloy", "of": {"alloy": "(Mo1-xVx)3Ge", "x": 0.75}, "method": {"name": "r²SCAN on a special quasirandom cell of 64 atoms, at 0 K and without the entropy of mixing", "program": "The DFT code, and icet 4.0 for the arrangement", "known_error": "We have no test on such alloys, and in our tests on eight alloys of two metals, the mixing energy missed the measured or fitted one by 17 meV per atom on average, and by 48 in Cu–Au."}, "notes": ["The formation energy is relative to bcc V, bcc Mo and diamond Ge."], "values": {"mixing_energy_meV_per_atom": -45.1, "interaction_parameter_eV_per_shared_site": -0.321, "formation_energy_eV_per_atom": -0.372, "net_spin_moment_μB_per_atom": 0.0, "density_g_per_cm3": 7.86, "volume_Å3_per_atom": 13.7, "volume_above_vegards_law_percent": 0.0}, "structure": {"cell": {"a": 4.785}, "sites": [[{"Mo": 0.25, "V": 0.75}, "6c", 0.25, 0, 0.5], ["Ge", "2a", 0, 0, 0]], "relaxed_in": "r²SCAN", "starting_structure": "one between the relaxed Mo3Ge and V3Ge, both begun in the structure of Mo3Ge, which is a calculated one from the Materials Project"}, "ground_state": {"method": "r²SCAN", "program": "dft", "energy_above_hull_meV_per_atom": 2}, "notes_on_the_results": {"notes": ["Among measured and predicted phases the hull is of V5MoGe2 (P-4m2) and V3Mo3Ge2 (R32), and lies 47 meV per atom below the end members in this structure, from which the mixing energy is taken.", "The mixing energy takes the end members on their usual meshes, and would be −44.7 meV per atom with them on the cell's own k-points. In our tests on small cells of metals, the k-points left errors of up to 4 meV per atom in the mixing energy.", "The cell's spins were started in the ferromagnetic order that was found for V3Ge. No other start was tried, so a lower state may exist, and a real alloy's spins may be disordered. The mixing energy is taken from each end member's own lowest state, which for Mo3Ge has no moments.", "The cell ended with next to no moment.", "The structure is the supercell's average, in Mo3Ge's symmetry, and the atoms lie up to 0.07 Å from its sites. A learned potential took the relaxation's first steps, and DFT finished it."]}, "run_times": {"this_property": ["r²SCAN single point, 5 runs (8 atoms): from 4 s (5×5×5 k-mesh, spin-polarised) to 8 s (686 k-points) on 4 vCPUs, summing to 27 s.", "r²SCAN relaxation (8 atoms, 500 k-points, 5 steps): 11 s on 4 vCPUs (Intel Xeon 6975P-C).", "r²SCAN single point with band energies (8 atoms, 500 k-points, bands at 100 k-points): 13 s on 4 vCPUs (Intel Xeon Platinum 8259CL).", "The learned potential PET-OMat, first guess at the structure, which DFT may not use (8 atoms): 11 s on 4 vCPUs (AMD EPYC).", "r²SCAN single point, 13 runs (8 atoms): from 3 s (500 k-points, light settings) to 1.7 min (500 k-points, spin-polarised, light settings) on 4 vCPUs (Intel Xeon), summing to 8.9 min.", "r²SCAN single point, 5 runs: from 11 s (16 atoms, 6×6×6 k-mesh, spin-polarised, light settings) to 7.0 min (64 atoms, 150 k-points) on 16 vCPUs (Intel Xeon), summing to 8.2 min.", "r²SCAN relaxation, 3 runs (spin-polarised, 4 steps): from 5 s (8 atoms, 500 k-points) to 15 min (64 atoms, 4×4×4 k-mesh) on 16 vCPUs (Intel Xeon), summing to 30 min.", "r²SCAN single point with band energies, 2 runs (8 atoms, 864 k-points, bands at 85 k-points, spin-polarised): 13 to 17 s each on 16 vCPUs (Intel Xeon).", "The learned potential PET-OMat, relaxations of the shaken end members, with the choice of their supercell (64 atoms): 23 s on 4 vCPUs (AMD EPYC).", "icet and the learned potential PET-OMat, search for a special quasirandom structure, and its relaxation to start DFT from (64 atoms): 24 s on 4 vCPUs (AMD EPYC).", "Together these used 11 vCPU-hours.", "Its runs, timed or not, include those on its pure end members."]}}